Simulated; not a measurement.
{"formula": "SrCaTi2Ge2O10", "space_group": "P2_1", "property": "electronic permittivity and Born charges", "method": {"name": "HSE06 perturbation theory, with the ions held, on the structure from r²SCAN", "program": "dft", "known_error": "In our tests of HSE06 on 19 crystals without moments, the electronic permittivity was typically 2% from the measured one, and at worst 35% too low."}, "notes": ["The indices and the reflectance, at normal incidence, hold well below the gap and above the vibrations, and the polarisability is by Clausius and Mossotti's relation. A single permittivity is a mean over directions, and the single index and the reflectance follow from the mean electronic permittivity. The principal indices are listed lowest first, and the birefringence is their spread.", "Tensors have x along a and y in the plane of a and b, and a Born tensor is that of the atom at its site's listed position, with a row for each direction of the field. An element's sites are numbered in the structure's order.", "The structure's stability wasn't tested in HSE06.", "The remaining notes are on the crystal's structure and ground state.", "In a wide-gap oxide of Ti, V, Nb, Ta, Mo or W, the gap in r²SCAN is typically 0 to 15% below the measured edge of absorption, by our tests."], "structure": {"cell": {"a": 6.735, "b": 8.977, "c": 7.19, "beta": 113.66}, "sites": [["Sr", "2a", 0.248, 0, 0.0056], ["Ca", "2a", 0.2493, 0.3458, 0.5018], ["Ti", "2a", 0.2441, 0.6729, 0.7568], ["Ti", "2a", 0.2561, 0.6686, 0.2636], ["Ge", "2a", 0.2511, 0.356, 0.001], ["Ge", "2a", 0.2507, 0.9876, 0.5023], ["O", "2a", 0.05, 0.2383, 0.8344], ["O", "2a", 0.0655, 0.1117, 0.3301], ["O", "2a", 0.1388, 0.8773, 0.6378], ["O", "2a", 0.1596, 0.4618, 0.1558], ["O", "2a", 0.25, 0.604, 0.5], ["O", "2a", 0.2499, 0.7288, 0.9998], ["O", "2a", 0.3424, 0.4627, 0.8467], ["O", "2a", 0.3625, 0.876, 0.3674], ["O", "2a", 0.4363, 0.1136, 0.6704], ["O", "2a", 0.4502, 0.2372, 0.167]], "relaxed_in": "r²SCAN", "starting_structure": "a calculated one from the Materials Project"}, "values": {"electronic_permittivity": 3.92, "refractive_index": 1.98, "principal_refractive_indices": [1.924, 1.941, 2.07], "birefringence": 0.146, "reflectance_below_the_gap": 0.108, "electronic_polarisability_Å3_per_formula_unit": 23.4, "electronic_permittivity_tensor": [[3.75, 0, -0.16], [0, 3.77, 0], [-0.16, 0, 4.24]], "born_charges_e": [{"site": "Sr", "mean": 2.5, "tensor": [[2.54, -0.03, 0.14], [0.01, 2.7, 0], [0.14, 0.09, 2.28]]}, {"site": "Ca", "mean": 2.48, "tensor": [[2.51, 0.03, 0.15], [-0.01, 2.65, 0], [0.14, -0.1, 2.27]]}, {"site": "Ti1", "mean": 5.94, "tensor": [[5.54, 0.19, -1.2], [0.58, 4.91, 0.08], [-0.37, 0.81, 7.36]]}, {"site": "Ti2", "mean": 5.95, "tensor": [[5.53, -0.17, -1.19], [-0.55, 4.96, -0.09], [-0.41, -0.82, 7.37]]}, {"site": "Ge1", "mean": 3.63, "tensor": [[3.46, -0.02, 0.69], [0.03, 3.95, 0.01], [-0.11, 0.06, 3.47]]}, {"site": "Ge2", "mean": 3.6, "tensor": [[3.35, 0.05, 0.7], [-0.02, 3.95, -0.02], [-0.21, -0.07, 3.49]]}, {"site": "O1", "mean": -2.34, "tensor": [[-2.93, -0.73, -0.95], [-0.85, -2.13, -0.42], [-0.87, -0.44, -1.95]]}, {"site": "O2", "mean": -2.3, "tensor": [[-2.87, 0.67, -0.83], [0.8, -2.07, 0.36], [-0.85, 0.46, -1.95]]}, {"site": "O3", "mean": -2.2, "tensor": [[-1.85, -0.27, 0.13], [-0.15, -2.73, 0.73], [0.16, 0.78, -2.01]]}, {"site": "O4", "mean": -2.21, "tensor": [[-1.81, 0.25, 0.15], [0.15, -2.77, -0.73], [0.14, -0.76, -2.06]]}, {"site": "O5", "mean": -3.03, "tensor": [[-1.95, -0.1, 1.75], [-0.06, -1.86, 0.12], [1.85, 0.24, -5.27]]}, {"site": "O6", "mean": -3.03, "tensor": [[-1.89, 0.08, 1.83], [0.03, -1.79, -0.1], [1.66, -0.21, -5.42]]}, {"site": "O7", "mean": -2.2, "tensor": [[-1.81, -0.2, 0.16], [-0.11, -2.84, 0.67], [0.11, 0.65, -1.97]]}, {"site": "O8", "mean": -2.21, "tensor": [[-1.83, 0.22, 0.12], [0.12, -2.82, -0.67], [0.11, -0.67, -1.96]]}, {"site": "O9", "mean": -2.27, "tensor": [[-2.97, -0.68, -0.76], [-0.74, -2.02, -0.28], [-0.75, -0.36, -1.83]]}, {"site": "O10", "mean": -2.31, "tensor": [[-3.03, 0.72, -0.87], [0.77, -2.08, 0.34], [-0.76, 0.34, -1.82]]}]}, "ground_state": {"method": "r²SCAN", "program": "dft", "energy_above_hull_meV_per_atom": 0, "magnetic_order": "none"}, "run_times": {"this_property": ["HSE06 single point (32 atoms, 8 k-points): 16 s on 16 vCPUs (AMD EPYC).", "HSE06 DFPT permittivity and Born charges with their ground state (32 atoms, 8 k-points, further k-points of its own for the field's response): 5.9 min on 16 vCPUs (Intel Xeon).", "Together these used 98 vCPU-minutes."]}}